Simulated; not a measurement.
{"formula": "Pt4Cu7", "space_group": "P-1", "property": "relaxed structure and formation energy", "method": {"name": "r²SCAN", "program": "dft", "known_error": "On alloys and other crystals with few anions or none in our tests, it missed measured formation enthalpies by 0.05 eV per atom and volumes by 1.5% on average. Its competing phases and elements may have used any of our builds. Put on one zero, their energies agreed within 0.13 meV per atom in nine of ten, but about one magnetic run in fifty ended in another state."}, "notes": ["A learned potential took the relaxation's first steps, and DFT finished it. No distortion of lower symmetry was looked for, except any that an order of spins or orbitals brings, so the crystal may be unstable against one.", "The values with spin–orbit coupling rest on a further run, with no atom moved. All the others leave it out.", "The hull is built from a list of measured and predicted phases of these elements, in the same method. Most of those were relaxed by a learned potential and then loosely by DFT, which in a few left the potential's cell as it was.", "In our tests the cohesive energies of 22 transition metals missed by 0.4 eV per atom on average, and a compound carries its elements' errors in proportion.", "The states at the Fermi level are averaged over about 0.1 eV.", "A label such as Pt1 counts that element's sites, in the structure's order.", "The formation energy is relative to fcc Pt and fcc Cu.", "Our list of phases has no other structure of this formula, so none was compared."], "values": {"formation_energy_eV_per_atom": -0.131, "energy_above_hull_meV_per_atom": 40, "cohesive_energy_eV_per_atom": 4.67, "band_gap_eV": 0.0, "states_at_fermi_level_per_eV_per_atom": 0.47, "unenhanced_sommerfeld_coefficient_mJ_per_K2_per_mol_of_atoms": 1.1, "density_g_per_cm3": 14.15, "volume_Å3_per_atom": 13.07, "magnetic_order": "none", "formation_energy_with_spin_orbit_eV_per_atom": -0.123, "band_gap_with_spin_orbit_eV": 0.0, "states_at_fermi_level_with_spin_orbit_per_eV_per_atom": 0.47, "dimensions_of_bonding": 3, "is_polar": false, "nearest_neighbours_Å": {"Pt–Cu": 2.57, "Cu–Cu": 2.6}, "neighbours": {"Pt1": "9 Cu at 2.61 to 2.66 Å and 3 Pt (1 at 2.65, 1 at 2.66 and 1 at 2.69 Å) [cuboctahedron]", "Pt2": "9 Cu at 2.57 to 2.68 Å and 3 Pt (1 at 2.66, 1 at 2.69 and 1 at 2.73 Å) [cuboctahedron]", "Cu1": "6 Cu (2 at 2.60, 2 at 2.61 and 2 at 2.62 Å) and 6 Pt (4 at 2.66 and 2 at 2.68 Å) [cuboctahedron]", "Cu2": "6 Pt at 2.57 to 2.68 Å and 6 Cu at 2.60 to 2.69 Å [cuboctahedron]", "Cu3": "5 Pt at 2.60 to 2.67 Å and 7 Cu at 2.61 to 2.69 Å [cuboctahedron]", "Cu4": "8 Cu at 2.60 to 2.69 Å and 4 Pt (2 at 2.61, 1 at 2.63 and 1 at 2.64 Å) [cuboctahedron]"}, "lowest_mixture_of_other_formulas": [{"formula": "PtCu3", "space_group": "P4/mmm", "share_of_atoms": 0.545, "formation_energy_eV_per_atom": -0.16, "structure_is_by_analogy": true}, {"formula": "PtCu", "space_group": "R-3m", "share_of_atoms": 0.455, "formation_energy_eV_per_atom": -0.184, "structure_is_from": "the Materials Project"}], "energy_above_that_mixture_meV_per_atom": 40}, "structure": {"cell": {"a": 4.52, "b": 4.612, "c": 7.033, "alpha": 83.96, "beta": 90.13, "gamma": 80.52}, "sites": [["Pt", "2i", 0.0961, 0.4547, 0.1808], ["Pt", "2i", 0.1972, 0.9056, 0.3638], ["Cu", "1a", 0, 0, 0], ["Cu", "2i", 0.271, 0.3664, 0.5458], ["Cu", "2i", 0.3574, 0.8186, 0.7303], ["Cu", "2i", 0.4519, 0.2672, 0.9114]], "relaxed_in": "r²SCAN", "before_relaxation": {"source": "a calculated one from the Alexandria database", "space_group": "P-1", "cell": {"a": 4.586, "b": 4.661, "c": 7.095, "alpha": 83.65, "beta": 89.77, "gamma": 80.59}, "sites": [["Pt", "2i", 0.0959, 0.4545, 0.1808], ["Pt", "2i", 0.1958, 0.9049, 0.3633], ["Cu", "1a", 0, 0, 0], ["Cu", "2i", 0.2724, 0.3647, 0.546], ["Cu", "2i", 0.3579, 0.8181, 0.7293], ["Cu", "2i", 0.4512, 0.2686, 0.9111]]}}, "notes_on_the_results": {"notes": ["The relaxed crystal is itself among the listed phases, one from Alexandria.", "No lower state came from starting with parallel or opposed spins."]}, "run_times": {"relaxation_and_ground_state": ["The learned potential PET-MAD, first guess at the structure, which DFT may not use (11 atoms): 14 s on 4 vCPUs (Intel Xeon).", "r²SCAN single point, 12 runs: from 17 s (11 atoms, 240 k-points, light settings) to 4.4 min (22 atoms, 120 k-points, spin-polarised, light settings) on 4 vCPUs, summing to 15 min.", "r²SCAN relaxation (11 atoms, 288 k-points, 5 steps): 73 s on 4 vCPUs (Intel Xeon 6975P-C).", "r²SCAN relaxation (11 atoms, 648 k-points, 4 steps): 4 s on one H100 GPU.", "r²SCAN single point with band energies (11 atoms, 336 k-points, bands at 754 k-points): 89 s on 4 vCPUs (Intel Xeon).", "r²SCAN single point with density of states (11 atoms, 140 k-points, 1,120-point k-mesh for the density of states): 27 s on 4 vCPUs (Intel Xeon 6975P-C).", "r²SCAN+SOC single point with density of states (11 atoms, 140 k-points, 1,120-point k-mesh for the density of states): 99 s on 16 vCPUs (Intel Xeon).", "Together these used 1.7 vCPU-hours and 4 s of an H100."]}}